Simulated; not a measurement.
{"formula": "Ti", "space_group": "P6_3/mmc", "property": "dilute substitutional solute", "of": {"solute": "Sn"}, "method": {"name": "r²SCAN supercell, relaxed in a fixed cell and corrected for its strain", "program": "dft", "known_error": "In pure non-magnetic metals, plain r²SCAN missed 22 measured heats of solution by 0.13 eV on average and up to 0.5, 32 changes of volume by 0.6 Å³ and up to 3.8, with transition metals' the worst, and 18 bindings with a vacancy by 0.07 eV and up to 0.2, and all three heats at saturation were 0.3 to 0.7 eV too high."}, "notes": ["Those differ slightly, which adds to the error of any difference between the runs, and can by itself fail a check.", "One atom of Sn took the place of one of Ti in a supercell of 48 atoms that repeats every 9.3 Å, and the atoms were relaxed in the fixed cell.", "No site between the atoms was calculated. Each relaxation kept its starting symmetry, so a lower form with less would have been missed. Zero-point motion and the entropy of vibrations are left out.", "The remaining notes are on the crystal's structure and ground state.", "A real form can lie above another if it is made at high pressure or temperature. DFT can also misrank two forms, as r²SCAN puts rutile above anatase, and hcp Co above bcc."], "caution": "Some of these results are doubtful; see the notes after them.", "values": {"replaces": "Ti", "heat_of_solution_from_its_element_eV": -1.01, "heat_of_solution_at_saturation_eV": 0.36, "change_of_volume_Å3_per_solute_atom": 3.3, "strongest_binding_with_a_neighbouring_vacancy_eV": 0.23}, "structure": {"cell": {"a": 2.936, "c": 4.638}, "sites": [["Ti", "2c", "1/3", "2/3", 0.25]], "relaxed_in": "r²SCAN", "starting_structure": "a measured one from the Crystallography Open Database"}, "ground_state": {"method": "r²SCAN", "program": "dft", "energy_above_hull_meV_per_atom": 22, "magnetic_order": "none"}, "notes_on_the_results": {"notes": ["Its heat of solution is −1.01 eV, counted from grey Sn (space group Fd-3m), so dissolving it gives off heat. At saturation the heat is 0.36 eV, with a chemical potential, counted from the element at 0 K, of −1.37 eV for Sn, in equilibrium with solid Ti₃Sn (structure by analogy). That heat depends on how stable solid Ti₃Sn really is, for which only a predicted structure was used. The higher that is, the less dissolves. r²SCAN puts grey tin about 0.1 eV too low beside the metal, which raises a heat that is counted from it.", "Relaxing moves the nearest atoms: 12 Ti by 0.02 Å outwards on average. By the cell's stress and the host's bulk modulus, each atom of Sn would swell the crystal by 3.3 Å³, or 19% of a mean atom's volume. No moment was put on the solute.", "Its binding energy with a vacancy of Ti at 2.87 Å is 0.23 eV, so they attract. There the Sn moves 0.05 Å towards the empty site. With other neighbours it is 0.18 eV for Ti at 2.94 Å. Each is counted from the solute and the vacancy in cells of their own, with every cell corrected for its strain.", "With the vacancy, the cell has a net moment of 1.1 μB, which the real crystal may lack, and the binding energy is that of this magnetic state.", "The remaining notes are on the crystal's structure and ground state.", "The crystal lies 22 meV per atom above another structure of this formula, one from the Materials Project in space group P6/mmm."]}, "run_times": {"this_property": ["Choice of a supercell: 3 s on 16 vCPUs (AMD EPYC).", "r²SCAN single point, 3 runs (2 atoms, 6,048 k-points): 6 to 9 s each on 4 vCPUs (AMD EPYC), summing to 24 s.", "r²SCAN single point, 5 runs: from 69 s (48 atoms, 3×3×3 k-mesh, spin-polarised) to 7.5 min (47 atoms, 252 k-points, spin-polarised) on 16 vCPUs, summing to 19 min.", "r²SCAN single point, 2 runs (47 atoms, 252 k-points, spin-polarised): 10 to 20 min each on 32 vCPUs (AMD EPYC).", "r²SCAN relaxation in a fixed cell, 11 runs (3×3×3 k-mesh): from 28 s (48 atoms, 3 steps) to 5.2 min (47 atoms, spin-polarised, 5 steps) on 16 vCPUs (AMD EPYC), summing to 19 min.", "r²SCAN single point (47 atoms, 3×3×3 k-mesh, spin-polarised): 19 min on 32 vCPUs (AMD EPYC).", "Together these used 36 vCPU-hours.", "Its runs, timed or not, include those on the perfect crystal, but not any shared ones behind its elements' energies and its competing phases."]}}